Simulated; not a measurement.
{"formula": "ZnPtAsO6", "space_group": "P-31c", "property": "surface energy and work function", "of": {"face": "(0 0 0 1)", "termination": "half a plane of Zn, with 3 O at 1.17 Å beneath it as cut"}, "method": {"name": "r²SCAN on a slab", "program": "dft", "known_error": "In our r²SCAN tests on four faces of Fe and Ni, work functions were 0.25 to 1.0 eV too low, and Fe's mean surface energy matched measurement; other magnets' are untested."}, "notes": ["The slab was started in the crystal's magnetic order, and no other was tried at the face.", "The surface stress is rough: in our test on one face of a metal, it went from 0.8 to 1.9 N/m with the mesh and the thickness.", "The cut leaves half of one plane on each side, and a face that ends in a whole plane can have very different values.", "The cut breaks 13.9 Zn–O (2.12 Å) bonds per nm², for the two new faces together.", "The slab is bare and stoichiometric. A learned potential (PET-OMat) chose its cut and starting positions, from which r²SCAN relaxed it. A reconstruction may have been missed, and no other thickness was tried.", "The values leave out spin–orbit coupling.", "The remaining notes are on the crystal's structure and ground state.", "Without a U, r²SCAN can turn an insulating oxide or halide with moments into a metal.", "r²SCAN can give a metal moments that are too large, or that the real one lacks, and can choose the wrong order."], "caution": "Some of these results are doubtful; see the notes after them.", "structure": {"cell": {"a": 4.986, "c": 8.746}, "sites": [["Zn", "2b", 0, 0, 0], ["Pt", "2c", "1/3", "2/3", 0.25], ["As", "2d", "2/3", "1/3", 0.25], ["O", "12i", 0.0201, 0.3638, 0.634]], "relaxed_in": "r²SCAN", "starting_structure": "a calculated one from the Alexandria database", "slab": {"atoms": 72, "thickness_A": 17.5, "surface_cell": {"a": 4.99, "b": 8.64, "gamma": 90.0}}}, "values": {"surface_energy_J_per_m2": 0.53, "work_function_eV": 7.25, "tensile_surface_stress_averaged_over_directions_N_per_m": -2.3, "outer_atoms_move_out_from_slab_middle_A": {"Zn": -1.04}}, "ground_state": {"method": "r²SCAN", "program": "dft", "energy_above_hull_meV_per_atom": 66, "magnetic_order": "ferromagnetic"}, "notes_on_the_results": {"notes": ["Relaxing moves Zn atoms by up to 1.0 Å, so the values are of a face that has rearranged, and may no longer end as it was cut.", "The remaining notes are on the crystal's structure and ground state.", "The Pt ions lie on a symmetry axis and, by a rough count from the net moment, may have their d level partly filled. Uniform strains that split it led to no clearly lower state, but no run started from a Jahn–Teller distortion that alternates from ion to ion. So r²SCAN could have missed a gap that needs such a distortion, or an order of the orbitals or charges.", "Spin–orbit coupling takes the ground state's density of states at the Fermi level from 0.36 to 0.49 per eV per atom."]}, "run_times": {"this_property": ["The learned potential PET-OMat, first guess at the structure, which DFT may not use (18 atoms): 8 s on 4 vCPUs (AMD EPYC).", "The learned potential PET-OMat, screening and relaxations of candidate slabs, 4 runs: from 76 s (at most 96 atoms, 1 face) to 5.6 min (at most 96 atoms, 11 faces) on 16 vCPUs, summing to 16 min.", "r²SCAN relaxation in a fixed cell, 4 runs (spin-polarised, cell with vacuum): from 1.9 min (54 atoms, 40 k-points, 7 steps) to 4.8 min (72 atoms, 24 k-points, 9 steps) on 16 vCPUs (AMD EPYC), summing to 12 min.", "r²SCAN single point, 7 runs (spin-polarised): from 83 s (18 atoms, 1,210 k-points) to 5.5 min (72 atoms, 55 k-points, cell with vacuum) on 16 vCPUs (AMD EPYC), summing to 19 min.", "Together these used 13 vCPU-hours.", "These runs were for 4 cuts of its faces together."]}}